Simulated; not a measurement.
{"formula": "Cu3SeS", "space_group": "Ama2", "property": "optical response and colour of a metal", "method": {"name": "r²SCAN", "program": "dft", "known_error": "In our tests on 21 metals, its reflectance near 633 nm missed the measured one by 4 percentage points in the median, but by 19 to 28 in copper, TiN and AuAl₂, and in an earlier test by 38 in VN."}, "notes": ["The spectrum is that of independent particles, without local fields or spin–orbit coupling. The free electrons' damping isn't calculated, but taken as 0.1 eV. The transitions between bands are smeared by 0.1 eV, and their lifetimes, which would smooth peaks and dips, are left out.", "A reflectance is a flat surface's at normal incidence, and the colour is that of its mirror reflection in daylight. They and ε are means over polarisations. The film is free-standing and has that mean ε, and the sunlight is AM1.5G. The sphere is far smaller than the wavelength, and a value for a range is a mean over photon energy. The dip is the lowest clear local minimum from 390 to 750 nm, and its place is only rough.", "r²SCAN puts the filled d bands of Cu too high, so any transitions from them begin too low, in a true metal by some tenths of an eV.", "The lowest plasmon is taken as the first energy at which ε₁ rises through zero with an ε₂ under 2, or under 5 if that zero is sharp. The strongest peak of energy loss can lie far higher."], "values": {"unscreened_plasma_energy_of_free_electrons_eV": 2.33, "least_unscreened_plasma_energy_over_polarisations_eV": 1.16, "polarisation_of_plasmon_and_onset": "along a", "lowest_plasmon_eV": 1.79, "interband_onset_eV": null, "width_of_clear_window_above_plasmon_eV": 0.25, "reflectance_percent": {"450 nm": 18, "550 nm": 16, "633 nm": 9, "650 nm": 8}, "permittivity_at_633_nm": {"ε1": 3.1, "ε2": 1.1}, "dip_in_reflectance": {"wavelength_nm": 660, "reflectance_percent": 8}, "interband_ε2": {"0.5 eV": 28, "0.75 eV": 11, "1 eV": 6.2, "1.25 eV": 3.5, "1.5 eV": 2.1, "2 eV": 1.0, "3 eV": 2.9, "5 eV": 6.4}, "colour_CIELAB": {"L*": 45, "a*": -7, "b*": -8, "C*": 10}, "sunlight_absorbed_by_an_opaque_piece_percent": 67, "daylight_through_a_10_nm_film_percent": 80, "width_of_hyperbolic_range_eV": 0.01, "absorption_of_a_small_sphere_in_water_um2_per_um3": {"400 to 700 nm": 8.0, "700 to 1350 nm": 21}, "mean_interband_ε2_from_800_to_2500_nm": 8.1}, "structure": {"cell": {"a": 3.93, "b": 18.682, "c": 5.589}, "sites": [["Cu", "4b", 0.25, 0.0373, 0], ["Cu", "4b", 0.25, 0.3073, 0.2655], ["Cu", "4b", 0.25, 0.3501, 0.8391], ["Se", "4b", 0.25, 0.2017, 0.5063], ["S", "4b", 0.25, 0.4089, 0.4998]], "relaxed_in": "r²SCAN", "starting_structure": "a calculated one from the Alexandria database"}, "ground_state": {"method": "r²SCAN", "program": "dft", "energy_above_hull_meV_per_atom": 86, "magnetic_order": "none"}, "notes_on_the_results": {"notes": ["The free electrons' plasma energy is 2.33 eV (3.6 along a, 1.3 along b and 1.2 along c). The plasmon is given for light polarised along a, where the crystal conducts best. With the transitions between bands, the lowest plasmon lies at 1.79 eV, where that polarisation's ε₁ rises through zero and ε₂, with the free electrons' part, is 0.97. By axis, the lowest plasmons are: 1.79 eV along a, none under 8 eV (a zero at 1.39 eV is too damped) along b and none under 8 eV (a zero at 0.81 eV is too damped) along c.", "Up to 8 eV, the mean ε₂ of the transitions between bands has a local peak of 6.8 at 5.1 eV. For light polarised along a, the ε₂ of the transitions between bands is already over 1 at 0.3 eV, the lowest energy that is looked at, so no onset is given. But it falls under 1 higher up. Counting only energies below 5 eV, it stays there longest from 1.51 eV, and that stretch ends at 2.05 eV. It stays under 1 from the plasmon up to 2.05 eV, which is a clear window of 0.25 eV.", "At 633 nm, depending on the polarisation, it reflects 5% along a, 11% along b and 11% along c, a contrast of 7 points by the unrounded values.", "Between 0.5 and 5 eV, a small sphere of it in water absorbs with its most prominent peak at 1.54 eV, where its cross-section for each volume is 53 μm² per μm³ and ε is −3.4 + 1.3i for the polarisation that absorbs most. The sphere's plasmon needs ε₁ near −3.5 and a small ε₂.", "From 1.22 eV to 1.79 eV, ε₁ is negative for one polarisation and positive for another, and that is the widest of several such stretches. But to count as hyperbolic it has to be larger in size than ε₂ in both, and no such range is 0.05 eV wide. Within that stretch it comes nearest at 1.70 eV, where ε is −1.1 + 1.0i along a, 2.1 + 2.1i along b and 1.8 + 1.6i along c."]}, "run_times": {"this_property": ["r²SCAN single point with independent-particle optics (10 atoms, 320 k-points, 160-point k-mesh for the optics, 139 bands, k·p interpolation between the k-points): 3.5 min on 4 vCPUs (Intel Xeon)."]}}